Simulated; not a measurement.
{"formula": "BaMgAg4In2", "space_group": "R-3m", "property": "electric field gradients and quadrupole couplings", "method": {"name": "r²SCAN", "program": "dft", "known_error": "In our tests on 74 crystals, 83 quadrupole couplings of various elements lay typically 10% from the measured ones, and within 25% four times in five, though small ones can be far off."}, "notes": ["The gradients are for atoms at rest. Vzz is the tensor's principal value of largest size. A coupling is the size of eQVzz/h, for the isotope's tabulated quadrupole moment Q (Stone, IAEA, INDC(NDS)-0833, 2021). A site's number counts its element's sites in the structure's order.", "Spin–orbit coupling is left out, which can move the gradients at and beside In. In our tests it moved some heavy elements' by next to nothing, and Bi's in Bi₂Se₃ by over half."], "caution": "Some of these results are doubtful; see the notes after them.", "values": {"sites": {"Ba": {"Vzz_1e21_V_per_m2": -3.05, "asymmetry": 0.0, "isotope": "137Ba", "quadrupole_coupling_size_MHz": 17.4, "highest_NQR_line_MHz": 8.7}, "Mg": {"Vzz_1e21_V_per_m2": 0.31, "asymmetry": 0.0, "isotope": "25Mg", "quadrupole_coupling_size_MHz": 1.49, "highest_NQR_line_MHz": 0.448}, "Ag1": {"Vzz_1e21_V_per_m2": -0.69, "asymmetry": 0.0}, "Ag2": {"Vzz_1e21_V_per_m2": 7.45, "asymmetry": 0.0}, "In": {"Vzz_1e21_V_per_m2": 1.43, "asymmetry": 0.0, "Vzz_axis": "along c (towards a neighbouring Ag)", "isotope": "115In", "quadrupole_coupling_size_MHz": 26.7, "highest_NQR_line_MHz": 4.45}}}, "structure": {"cell": {"a": 4.722, "c": 29.508}, "sites": [["Ba", "3a", 0, 0, 0], ["Mg", "3b", 0, 0, 0.5], ["Ag", "6c", 0, 0, 0.1382], ["Ag", "6c", 0, 0, 0.4082], ["In", "6c", 0, 0, 0.2396]], "relaxed_in": "r²SCAN", "starting_structure": "a calculated one from the Alexandria database"}, "ground_state": {"method": "r²SCAN", "program": "dft", "energy_above_hull_meV_per_atom": 93, "magnetic_order": "none"}, "notes_on_the_results": {"notes": ["At In, a coarser mesh of k-points changes the gradient by 6%.", "By Löwdin's projections, In's p orbital along the axis of Vzz holds 0.98 electrons, and the two across it 0.92 each on average. These counts move charge from anions to cations, so they compare only between sites with like neighbours, and to about 0.03 electron. In our tests an imbalance of under 0.2 electron followed the gradient poorly.", "At Ba, Mg, Ag1 and Ag2, a coarser mesh of k-points may change the gradient by up to a quarter, or by 0.04 × 10²¹ V/m² where it is small."]}, "run_times": {"this_property": ["r²SCAN single point with electric field gradients, 2 runs (8 atoms): 10 s (1,323 k-points) and 16 s (2,700 k-points) on 16 vCPUs (AMD EPYC).", "r²SCAN single point (8 atoms, 578 k-points): 33 s on 4 vCPUs (AMD EPYC).", "Together these used 9.1 vCPU-minutes."]}}